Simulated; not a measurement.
{"material": "amorphous SiO₂ on SiGe", "family": "amorphous insulators on silicon, germanium and other cubic channels", "design": {"channel": "SiGe", "host": "Si", "guest": null, "share": 0.4, "nitrogen": 0}, "what": "one periodic stack of amorphous SiO₂ and SiGe(001), with two interfaces", "formula": "Ge44O106Si89", "method": "A stack is periodic, with two abrupt interfaces on SiGe(001), and has no native oxide, interlayer, hydrogen or fixed charge. The insulator has just enough extra anions to take the electrons of the faces' cut bonds. The channel is an unstrained, ordered cell of eight atoms, and not a random alloy. The insulator was melted and quenched between the faces by the learned potential PET-MAD, with every mass set to 25 u, under restraints that keep the channel whole, its back bonds free of anions, the anions apart and the film unpolarised. Then r²SCAN relaxed it for up to about eight steps at one k-point, with the channel's inner planes held, and lined up the two sides by the potentials at their atoms. The insulator's edges are medians over 6 cells of the glass alone, which PET-MAD quenched and r²SCAN relaxed. They are from PBE0 with 1/ε∞ of exact exchange, in one snapshot of PET-MAD's zero-point and 300 K vibrations. The channel's edges are HSE06's at r²SCAN's lattice, with the valence edge raised as spin–orbit coupling raises r²SCAN's. The code is our DFT code, but for the channel's lattice and spin–orbit shift and the glass's ε∞, which are VASP's.", "check_against_measurements": {"summary": "This method failed its check, against internal photoemission from one group on 12 channels and photoemission from seven groups on silicon. Between channels, a change in the insulator's conduction edge over the channel's valence edge was 0.68 eV off (root mean square), where 0.5 was allowed and predicting no change gives 0.70. A change of insulator was 0.69 eV off for electrons, against 0.64, and 0.87 for holes, against 0.92. Without silica, both were about twice as far off as predicting no change. Against internal photoemission, the conduction edges of insulators other than silica lay 0.5 eV too low on silicon, on average, and 0.5 eV too high on germanium. Barriers for holes were 0.7 eV too high on average, and Al₂O₃'s and HfO₂'s on silicon 0.9 to 2.3 eV too high. Nine of the alloy channels weren't compared, SiGe among them. The channel's gap, which the barrier for electrons subtracts, is unchecked, as are the density, the permittivity and the bonds.", "properties": {}}, "caveats": ["The potential feels no long-range field, and it sets where the ions near the interface end up, and so the interface's dipole. Melting eight pairs again in r²SCAN moved their mean barriers by up to 0.7 eV, and the standard errors leave that out.", "A stack has a gap if r²SCAN gives it over 0.3 eV at its one k-point. The others are averaged in, and the mean is unsound if they are the majority.", "By our own rule, a cell is partly crystallised if its cations' strongest Bragg peak is over half a perfect crystal's. Glassy ones have 0.15 to 0.4 of it, and some lie between.", "The hybrid's gaps of these glasses can miss those of real films by about 2 eV either way. Silica's is 9.9 eV against a measured 8.9 (Afanas'ev and Stesmans, 2000)."], "this_stack": {"electron_barrier_ev": 3.742, "hole_barrier_ev": 5.207, "r2scan_gap_at_one_k_point_ev": 0.521}, "mean_of_all_stacks": {"electron_barrier_ev": 3.876, "hole_barrier_ev": 5.073, "percent_with_a_gap": 80.0}, "partly_crystallised": false, "strongest_bragg_peak_of_the_cations": 0.266, "mean_atom_of_the_channel_faces": {"bonds_to_insulator_anions": 2.0, "bonds_to_insulator_cations": 0.0, "bonds_along_the_face": 0.0, "share_with_under_four_bonds": 0.125}, "largest_force_left_ev_angstrom": 0.072, "quench_ps": 13.8, "structure_from_learned_potential": {"lattice_angstrom": [[11.106, 0.0, 0.0], [0.0, 11.106, 0.0], [0.0, 0.0, 31.655]], "sites_fractional": [["Si", 0.0155, 0.0186, 0.4423], ["Ge", 0.2251, 0.2284, 0.4396], ["Si", 0.9656, 0.4939, 0.4328], ["Ge", 0.2443, 0.7663, 0.4246], ["Si", 0.5296, 0.0446, 0.4418], ["Ge", 0.7588, 0.2598, 0.4441], ["Si", 0.5348, 0.527, 0.4388], ["Ge", 0.7403, 0.7386, 0.4355], ["Si", 0.1171, 0.3804, 0.3973], ["Ge", 0.3801, 0.1291, 0.3964], ["Si", 0.1057, 0.8875, 0.3905], ["Ge", 0.3857, 0.6242, 0.3949], ["Si", 0.6256, 0.3759, 0.397], ["Ge", 0.88, 0.1293, 0.3983], ["Si", 0.6171, 0.8863, 0.3985], ["Ge", 0.8724, 0.6299, 0.388], ["Si", 0.0037, 0.2507, 0.3522], ["Ge", 0.251, 0.005, 0.351], ["Si", 0.0013, 0.7513, 0.3481], ["Ge", 0.2473, 0.4992, 0.3525], ["Si", 0.5029, 0.2534, 0.3521], ["Ge", 0.7497, 0.0035, 0.3537], ["Si", 0.5064, 0.7562, 0.3517], ["Ge", 0.7429, 0.4975, 0.3495], ["Si", 0.1223, 0.125, 0.307], ["Ge", 0.3778, 0.375, 0.307], ["Si", 0.1223, 0.625, 0.307], ["Ge", 0.3778, 0.875, 0.307], ["Si", 0.6223, 0.125, 0.307], ["Ge", 0.8778, 0.375, 0.307], ["Si", 0.6223, 0.625, 0.307], ["Ge", 0.8778, 0.875, 0.307], ["Si", 0.0027, 0.0, 0.2631], ["Ge", 0.2472, 0.25, 0.2631], ["Si", 0.0027, 0.5, 0.2631], ["Ge", 0.2472, 0.75, 0.2631], ["Si", 0.5027, 0.0, 0.2631], ["Ge", 0.7472, 0.25, 0.2631], ["Si", 0.5027, 0.5, 0.2631], ["Ge", 0.7472, 0.75, 0.2631], ["Si", 0.1223, 0.375, 0.2193], ["Ge", 0.3778, 0.125, 0.2193], ["Si", 0.1223, 0.875, 0.2193], ["Ge", 0.3778, 0.625, 0.2193], ["Si", 0.6223, 0.375, 0.2193], ["Ge", 0.8778, 0.125, 0.2193], ["Si", 0.6223, 0.875, 0.2193], ["Ge", 0.8778, 0.625, 0.2193], ["Si", 0.0027, 0.25, 0.1754], ["Ge", 0.2472, 0.0, 0.1754], ["Si", 0.0027, 0.75, 0.1754], ["Ge", 0.2472, 0.5, 0.1754], ["Si", 0.5027, 0.25, 0.1754], ["Ge", 0.7472, 0.0, 0.1754], ["Si", 0.5027, 0.75, 0.1754], ["Ge", 0.7472, 0.5, 0.1754], ["Si", 0.1223, 0.125, 0.1316], ["Ge", 0.3778, 0.375, 0.1316], ["Si", 0.1223, 0.625, 0.1316], ["Ge", 0.3778, 0.875, 0.1316], ["Si", 0.6223, 0.125, 0.1316], ["Ge", 0.8778, 0.375, 0.1316], ["Si", 0.6223, 0.625, 0.1316], ["Ge", 0.8778, 0.875, 0.1316], ["Si", 0.0015, 0.9998, 0.0857], ["Ge", 0.2476, 0.2465, 0.0918], ["Si", 0.9982, 0.5025, 0.0881], ["Ge", 0.25, 0.7483, 0.088], ["Si", 0.5056, 0.9988, 0.0868], ["Ge", 0.7483, 0.2491, 0.0852], ["Si", 0.5056, 0.5002, 0.0897], ["Ge", 0.7515, 0.7499, 0.0846], ["Si", 0.1286, 0.3769, 0.0512], ["Ge", 0.3773, 0.1295, 0.0478], ["Si", 0.1167, 0.8618, 0.0427], ["Ge", 0.4124, 0.6512, 0.048], ["Si", 0.6113, 0.3712, 0.0436], ["Ge", 0.8968, 0.1448, 0.0402], ["Si", 0.6293, 0.8819, 0.0406], ["Ge", 0.8891, 0.625, 0.0374], ["Si", 0.0506, 0.2566, 0.9966], ["Ge", 0.2258, 0.0199, 0.0091], ["Si", 0.0633, 0.6962, 0.9937], ["Ge", 0.2772, 0.5028, 0.0212], ["Si", 0.4523, 0.2804, 0.0019], ["Ge", 0.7704, 0.0126, 0.9995], ["Si", 0.5663, 0.7601, 0.983], ["Ge", 0.7236, 0.5131, 0.0006], ["O", 0.9246, 0.5114, 0.9105], ["O", 0.0457, 0.4432, 0.7456], ["Si", 0.8615, 0.1973, 0.8263], ["O", 0.7051, 0.1101, 0.9611], ["Si", 0.3348, 0.6056, 0.8007], ["O", 0.2127, 0.6827, 0.8044], ["O", 0.3438, 0.4251, 0.5469], ["O", 0.7335, 0.7093, 0.8411], ["O", 0.7246, 0.3524, 0.5748], ["O", 0.7684, 0.9436, 0.5333], ["O", 0.4798, 0.8165, 0.8802], ["O", 0.0548, 0.6018, 0.557], ["Si", 0.9401, 0.8884, 0.712], ["O", 0.5512, 0.4206, 0.7378], ["O", 0.0082, 0.6622, 0.7707], ["O", 0.3341, 0.318, 0.7689], ["O", 0.6367, 0.527, 0.8826], ["O", 0.6317, 0.6284, 0.4524], ["Si", 0.2867, 0.7767, 0.5202], ["O", 0.8324, 0.4946, 0.8371], ["Si", 0.9573, 0.9589, 0.8003], ["O", 0.0682, 0.8281, 0.7013], ["O", 0.7365, 0.9606, 0.6152], ["O", 0.4998, 0.1562, 0.6851], ["O", 0.4892, 0.1344, 0.8107], ["O", 0.7799, 0.3955, 0.6524], ["Si", 0.6423, 0.5273, 0.7521], ["Si", 0.5794, 0.3946, 0.8883], ["O", 0.49, 0.9147, 0.6699], ["O", 0.2135, 0.1789, 0.8242], ["O", 0.6363, 0.5552, 0.6169], ["Si", 0.0527, 0.2253, 0.5905], ["O", 0.6124, 0.5448, 0.8015], ["O", 0.9549, 0.0842, 0.8266], ["O", 0.8178, 0.7659, 0.4834], ["O", 0.0032, 0.2977, 0.6318], ["O", 0.328, 0.5062, 0.8384], ["Si", 0.7982, 0.6496, 0.7202], ["O", 0.3771, 0.3626, 0.6892], ["Si", 0.7857, 0.03, 0.6556], ["Si", 0.4238, 0.0348, 0.7812], ["O", 0.2808, 0.2617, 0.4907], ["O", 0.3151, 0.9533, 0.6198], ["O", 0.3887, 0.6156, 0.9096], ["Si", 0.6096, 0.1831, 0.934], ["O", 0.908, 0.2866, 0.7893], ["Si", 0.1265, 0.3551, 0.9093], ["O", 0.3563, 0.3859, 0.9901], ["O", 0.2697, 0.9652, 0.9602], ["Si", 0.8317, 0.3115, 0.5421], ["O", 0.1677, 0.596, 0.9945], ["O", 0.4637, 0.0199, 0.4863], ["O", 0.0624, 0.865, 0.8135], ["Si", 0.0748, 0.719, 0.8125], ["Si", 0.7294, 0.8534, 0.8377], ["O", 0.4034, 0.8489, 0.5354], ["Si", 0.2405, 0.2074, 0.7749], ["O", 0.9085, 0.4339, 0.534], ["O", 0.5167, 0.9913, 0.7458], ["O", 0.3442, 0.1985, 0.6268], ["Si", 0.4428, 0.265, 0.6574], ["Si", 0.2205, 0.1297, 0.8714], ["O", 0.2405, 0.8306, 0.4752], ["O", 0.6055, 0.6191, 0.9887], ["O", 0.1259, 0.0241, 0.8898], ["Si", 0.6698, 0.4103, 0.6183], ["O", 0.9939, 0.5804, 0.4739], ["O", 0.5877, 0.1243, 0.8879], ["O", 0.0801, 0.7364, 0.6249], ["O", 0.2837, 0.7768, 0.6697], ["O", 0.8543, 0.9203, 0.9629], ["O", 0.3364, 0.0466, 0.885], ["Si", 0.5988, 0.1766, 0.84], ["O", 0.6009, 0.8868, 0.8176], ["O", 0.3558, 0.5412, 0.7549], ["Si", 0.5461, 0.0227, 0.6978], ["O", 0.656, 0.7709, 0.5766], ["Si", 0.0304, 0.5778, 0.7283], ["Si", 0.6787, 0.9151, 0.5723], ["Si", 0.7063, 0.569, 0.8397], ["Si", 0.9942, 0.3078, 0.7488], ["Si", 0.5657, 0.6662, 0.5933], ["O", 0.4699, 0.4776, 0.4811], ["O", 0.8756, 0.3875, 0.4438], ["O", 0.9636, 0.9519, 0.484], ["Si", 0.2316, 0.3498, 0.5274], ["O", 0.5488, 0.3349, 0.6314], ["O", 0.6486, 0.6382, 0.7156], ["O", 0.0517, 0.3782, 0.8655], ["O", 0.3364, 0.0797, 0.554], ["O", 0.595, 0.3223, 0.8441], ["O", 0.1433, 0.6118, 0.6979], ["O", 0.1366, 0.4365, 0.5038], ["Si", 0.7788, 0.8494, 0.9267], ["O", 0.0455, 0.7082, 0.943], ["O", 0.4861, 0.1976, 0.9613], ["O", 0.9173, 0.5996, 0.6954], ["O", 0.6388, 0.1343, 0.4458], ["O", 0.2128, 0.4711, 0.9137], ["O", 0.442, 0.7013, 0.8086], ["O", 0.9524, 0.8116, 0.5534], ["Si", 0.9639, 0.6534, 0.905], ["Si", 0.9106, 0.4165, 0.8702], ["O", 0.4381, 0.394, 0.8996], ["Si", 0.4028, 0.4102, 0.7374], ["O", 0.7682, 0.2568, 0.5006], ["O", 0.0432, 0.3276, 0.9513], ["O", 0.376, 0.9241, 0.8098], ["Si", 0.4394, 0.9907, 0.5354], ["O", 0.1218, 0.1108, 0.455], ["O", 0.8109, 0.1676, 0.6432], ["Si", 0.3902, 0.7571, 0.9145], ["O", 0.5115, 0.5972, 0.5525], ["O", 0.9642, 0.9832, 0.7499], ["O", 0.3084, 0.0899, 0.7567], ["O", 0.5586, 0.9953, 0.5643], ["O", 0.8517, 0.2802, 0.8694], ["Si", 0.1441, 0.7382, 0.6715], ["O", 0.3153, 0.637, 0.5108], ["O", 0.1138, 0.2249, 0.7513], ["O", 0.4577, 0.7371, 0.6181], ["O", 0.6505, 0.324, 0.9259], ["O", 0.7276, 0.1428, 0.8186], ["O", 0.9325, 0.2136, 0.5604], ["O", 0.7908, 0.5321, 0.7539], ["O", 0.831, 0.7928, 0.723], ["O", 0.0243, 0.6715, 0.8584], ["O", 0.69, 0.0221, 0.6935], ["O", 0.9146, 0.2776, 0.7078], ["O", 0.1575, 0.3003, 0.5671], ["Si", 0.0206, 0.5133, 0.519], ["Si", 0.4126, 0.5344, 0.5239], ["O", 0.8311, 0.8914, 0.8054], ["O", 0.1857, 0.7978, 0.5552], ["O", 0.6498, 0.8179, 0.9464], ["Si", 0.2803, 0.0861, 0.6021], ["Si", 0.3383, 0.495, 0.8892], ["O", 0.4331, 0.7806, 0.9627], ["Si", 0.0645, 0.7382, 0.5741], ["Si", 0.2432, 0.9559, 0.9109], ["Si", 0.3878, 0.8451, 0.6436], ["O", 0.2596, 0.8135, 0.9019], ["O", 0.1325, 0.104, 0.6022], ["O", 0.8411, 0.7249, 0.9134], ["O", 0.2143, 0.2431, 0.9026], ["Si", 0.8784, 0.2881, 0.659], ["O", 0.7562, 0.9192, 0.8825], ["O", 0.1306, 0.1378, 0.9899], ["Si", 0.8779, 0.8666, 0.5135], ["Si", 0.4712, 0.83, 0.8296], ["O", 0.9072, 0.9651, 0.6705]]}, "structure_after_r2scan": {"lattice_angstrom": [[11.106, 0.0, 0.0], [0.0, 11.106, 0.0], [0.0, 0.0, 31.655]], "sites_fractional": [["Si", 0.0165, 0.0136, 0.44], ["Ge", 0.2235, 0.2244, 0.4387], ["Si", 0.9634, 0.4871, 0.4318], ["Ge", 0.2459, 0.7637, 0.424], ["Si", 0.5288, 0.0387, 0.4392], ["Ge", 0.7562, 0.2545, 0.4425], ["Si", 0.5356, 0.5228, 0.4377], ["Ge", 0.7392, 0.7337, 0.4351], ["Si", 0.1173, 0.3766, 0.3975], ["Ge", 0.3782, 0.1277, 0.3959], ["Si", 0.1063, 0.8825, 0.3897], ["Ge", 0.3872, 0.6218, 0.3948], ["Si", 0.6251, 0.3724, 0.3967], ["Ge", 0.8792, 0.1265, 0.3978], ["Si", 0.6187, 0.8814, 0.3983], ["Ge", 0.872, 0.6276, 0.3881], ["Si", 0.0028, 0.2491, 0.3518], ["Ge", 0.2506, 0.0027, 0.3504], ["Si", 0.999, 0.7488, 0.3474], ["Ge", 0.2458, 0.4977, 0.3524], ["Si", 0.5015, 0.2524, 0.3515], ["Ge", 0.7491, 0.001, 0.3529], ["Si", 0.5057, 0.7553, 0.3512], ["Ge", 0.7414, 0.4954, 0.3492], ["Si", 0.1223, 0.125, 0.307], ["Ge", 0.3778, 0.375, 0.307], ["Si", 0.1223, 0.625, 0.307], ["Ge", 0.3778, 0.875, 0.307], ["Si", 0.6223, 0.125, 0.307], ["Ge", 0.8778, 0.375, 0.307], ["Si", 0.6223, 0.625, 0.307], ["Ge", 0.8778, 0.875, 0.307], ["Si", 0.0027, 0.0, 0.2631], ["Ge", 0.2472, 0.25, 0.2631], ["Si", 0.0027, 0.5, 0.2631], ["Ge", 0.2472, 0.75, 0.2631], ["Si", 0.5027, 0.0, 0.2631], ["Ge", 0.7472, 0.25, 0.2631], ["Si", 0.5027, 0.5, 0.2631], ["Ge", 0.7472, 0.75, 0.2631], ["Si", 0.1223, 0.375, 0.2193], ["Ge", 0.3778, 0.125, 0.2193], ["Si", 0.1223, 0.875, 0.2193], ["Ge", 0.3778, 0.625, 0.2193], ["Si", 0.6223, 0.375, 0.2193], ["Ge", 0.8778, 0.125, 0.2193], ["Si", 0.6223, 0.875, 0.2193], ["Ge", 0.8778, 0.625, 0.2193], ["Si", 0.0027, 0.25, 0.1754], ["Ge", 0.2472, 0.0, 0.1754], ["Si", 0.0027, 0.75, 0.1754], ["Ge", 0.2472, 0.5, 0.1754], ["Si", 0.5027, 0.25, 0.1754], ["Ge", 0.7472, 0.0, 0.1754], ["Si", 0.5027, 0.75, 0.1754], ["Ge", 0.7472, 0.5, 0.1754], ["Si", 0.1223, 0.125, 0.1316], ["Ge", 0.3778, 0.375, 0.1316], ["Si", 0.1223, 0.625, 0.1316], ["Ge", 0.3778, 0.875, 0.1316], ["Si", 0.6223, 0.125, 0.1316], ["Ge", 0.8778, 0.375, 0.1316], ["Si", 0.6223, 0.625, 0.1316], ["Ge", 0.8778, 0.875, 0.1316], ["Si", 0.0029, 0.9982, 0.085], ["Ge", 0.2472, 0.2466, 0.0918], ["Si", 0.999, 0.5008, 0.0884], ["Ge", 0.2503, 0.7472, 0.0877], ["Si", 0.5055, 0.9985, 0.0874], ["Ge", 0.7498, 0.2463, 0.0855], ["Si", 0.5029, 0.5028, 0.0896], ["Ge", 0.7494, 0.7512, 0.0847], ["Si", 0.1274, 0.3754, 0.0502], ["Ge", 0.3777, 0.1284, 0.0481], ["Si", 0.1198, 0.8604, 0.0404], ["Ge", 0.4103, 0.6512, 0.0464], ["Si", 0.6078, 0.3648, 0.0444], ["Ge", 0.8954, 0.14, 0.0391], ["Si", 0.6256, 0.8806, 0.0402], ["Ge", 0.8927, 0.6277, 0.0384], ["Si", 0.0494, 0.2494, 0.9977], ["Ge", 0.2318, 0.0179, 0.0079], ["Si", 0.0612, 0.6944, 0.9923], ["Ge", 0.2758, 0.501, 0.0213], ["Si", 0.45, 0.2781, 0.0016], ["Ge", 0.7683, 0.0066, 0.9991], ["Si", 0.5561, 0.7556, 0.9847], ["Ge", 0.717, 0.5215, 0.011], ["O", 0.904, 0.4967, 0.9099], ["O", 0.0408, 0.4279, 0.7437], ["Si", 0.8586, 0.181, 0.8253], ["O", 0.706, 0.1122, 0.9626], ["Si", 0.3203, 0.5809, 0.802], ["O", 0.1978, 0.6566, 0.8077], ["O", 0.3436, 0.416, 0.5462], ["O", 0.7523, 0.6886, 0.8388], ["O", 0.724, 0.3386, 0.5732], ["O", 0.7723, 0.9362, 0.5332], ["O", 0.4685, 0.8123, 0.8798], ["O", 0.0476, 0.591, 0.5567], ["Si", 0.94, 0.8765, 0.7101], ["O", 0.545, 0.4128, 0.7359], ["O", 0.0001, 0.6451, 0.7696], ["O", 0.3348, 0.2987, 0.7667], ["O", 0.6309, 0.5192, 0.8792], ["O", 0.6323, 0.6227, 0.4528], ["Si", 0.2855, 0.7628, 0.5192], ["O", 0.8242, 0.4678, 0.8343], ["Si", 0.95, 0.9425, 0.7988], ["O", 0.0688, 0.817, 0.6999], ["O", 0.7313, 0.9435, 0.6148], ["O", 0.4964, 0.1429, 0.6835], ["O", 0.4846, 0.1146, 0.8127], ["O", 0.7796, 0.3822, 0.6506], ["Si", 0.6376, 0.5189, 0.7491], ["Si", 0.5745, 0.3877, 0.8874], ["O", 0.4843, 0.8999, 0.6713], ["O", 0.1999, 0.1728, 0.8222], ["O", 0.6371, 0.5425, 0.615], ["Si", 0.053, 0.2123, 0.5891], ["O", 0.6092, 0.5402, 0.7985], ["O", 0.949, 0.0656, 0.8262], ["O", 0.8187, 0.759, 0.4829], ["O", 0.0025, 0.2807, 0.6312], ["O", 0.3158, 0.4766, 0.8381], ["Si", 0.7962, 0.6373, 0.7177], ["O", 0.3737, 0.3488, 0.6873], ["Si", 0.7824, 0.0162, 0.6541], ["Si", 0.4218, 0.0186, 0.7811], ["O", 0.2797, 0.2531, 0.4904], ["O", 0.3175, 0.9419, 0.6183], ["O", 0.3745, 0.6124, 0.9029], ["Si", 0.6105, 0.1801, 0.9342], ["O", 0.9098, 0.2671, 0.788], ["Si", 0.1217, 0.3471, 0.91], ["O", 0.3553, 0.3835, 0.9898], ["O", 0.2887, 0.98, 0.9582], ["Si", 0.8318, 0.2983, 0.5404], ["O", 0.1685, 0.5986, 0.9942], ["O", 0.4641, 0.0084, 0.4838], ["O", 0.0507, 0.8453, 0.8134], ["Si", 0.0606, 0.6991, 0.813], ["Si", 0.727, 0.8309, 0.8354], ["O", 0.4029, 0.8364, 0.5325], ["Si", 0.2363, 0.1925, 0.773], ["O", 0.9085, 0.4206, 0.5329], ["O", 0.5182, 0.9846, 0.7458], ["O", 0.345, 0.1868, 0.6241], ["Si", 0.4416, 0.2523, 0.6555], ["Si", 0.2139, 0.1252, 0.8694], ["O", 0.2294, 0.8179, 0.4757], ["O", 0.6123, 0.6172, 0.9865], ["O", 0.123, 0.0231, 0.8917], ["Si", 0.6697, 0.3974, 0.6164], ["O", 0.992, 0.5718, 0.4735], ["O", 0.5892, 0.1157, 0.8888], ["O", 0.0724, 0.7236, 0.6243], ["O", 0.2814, 0.7603, 0.6661], ["O", 0.8454, 0.9132, 0.9608], ["O", 0.3318, 0.0417, 0.8799], ["Si", 0.5941, 0.1654, 0.8404], ["O", 0.5963, 0.8475, 0.815], ["O", 0.3436, 0.5228, 0.7552], ["Si", 0.5436, 0.0103, 0.6971], ["O", 0.6592, 0.757, 0.5736], ["Si", 0.0261, 0.563, 0.7268], ["Si", 0.6793, 0.902, 0.5703], ["Si", 0.7055, 0.5533, 0.8366], ["Si", 0.9915, 0.2914, 0.7466], ["Si", 0.5678, 0.6542, 0.591], ["O", 0.4724, 0.4666, 0.4796], ["O", 0.8699, 0.3845, 0.4433], ["O", 0.9621, 0.9482, 0.4818], ["Si", 0.2307, 0.3412, 0.5269], ["O", 0.5486, 0.3231, 0.6304], ["O", 0.6464, 0.6292, 0.7128], ["O", 0.0462, 0.3731, 0.8667], ["O", 0.3373, 0.066, 0.5517], ["O", 0.5833, 0.3111, 0.8437], ["O", 0.14, 0.5997, 0.6972], ["O", 0.1365, 0.4292, 0.5037], ["Si", 0.7651, 0.8383, 0.9269], ["O", 0.033, 0.6931, 0.9419], ["O", 0.4867, 0.1966, 0.9611], ["O", 0.9148, 0.5856, 0.6933], ["O", 0.6366, 0.1296, 0.445], ["O", 0.2077, 0.4626, 0.9157], ["O", 0.4256, 0.6763, 0.8122], ["O", 0.9594, 0.8072, 0.551], ["Si", 0.9445, 0.639, 0.9056], ["Si", 0.9028, 0.4001, 0.8701], ["O", 0.4361, 0.391, 0.9021], ["Si", 0.3973, 0.3961, 0.7357], ["O", 0.7695, 0.2441, 0.499], ["O", 0.0387, 0.3182, 0.9516], ["O", 0.3741, 0.9024, 0.8067], ["Si", 0.4401, 0.9777, 0.5326], ["O", 0.1216, 0.1058, 0.4539], ["O", 0.8065, 0.1536, 0.6411], ["Si", 0.3798, 0.7505, 0.9138], ["O", 0.5111, 0.5858, 0.5509], ["O", 0.9633, 0.9687, 0.7489], ["O", 0.3037, 0.0719, 0.7577], ["O", 0.5584, 0.9803, 0.562], ["O", 0.8532, 0.2606, 0.869], ["Si", 0.1413, 0.7248, 0.6699], ["O", 0.3167, 0.6249, 0.508], ["O", 0.1133, 0.211, 0.7472], ["O", 0.4624, 0.7273, 0.6165], ["O", 0.6512, 0.3197, 0.9242], ["O", 0.7218, 0.1343, 0.8176], ["O", 0.9327, 0.2008, 0.5592], ["O", 0.7858, 0.5185, 0.751], ["O", 0.8313, 0.7797, 0.7207], ["O", 0.0041, 0.6561, 0.8586], ["O", 0.6874, 0.009, 0.6921], ["O", 0.9087, 0.2613, 0.7064], ["O", 0.1569, 0.2911, 0.5667], ["Si", 0.0181, 0.5031, 0.5179], ["Si", 0.4131, 0.5226, 0.522], ["O", 0.8197, 0.8824, 0.8021], ["O", 0.1917, 0.7774, 0.557], ["O", 0.6345, 0.8213, 0.9474], ["Si", 0.2818, 0.0734, 0.5996], ["Si", 0.3304, 0.4829, 0.8892], ["O", 0.4237, 0.7639, 0.9621], ["Si", 0.0636, 0.7268, 0.5732], ["Si", 0.2449, 0.9576, 0.9108], ["Si", 0.3876, 0.832, 0.642], ["O", 0.2497, 0.8132, 0.905], ["O", 0.1341, 0.0911, 0.5999], ["O", 0.8221, 0.7077, 0.9178], ["O", 0.213, 0.2392, 0.9005], ["Si", 0.8758, 0.2729, 0.6572], ["O", 0.7486, 0.8976, 0.8803], ["O", 0.1325, 0.1337, 0.9898], ["Si", 0.8809, 0.8611, 0.5117], ["Si", 0.4628, 0.8072, 0.8289], ["O", 0.9056, 0.9543, 0.6691]]}, "definitions": "The barrier for holes is the channel's valence edge less the insulator's, and that for electrons is the insulator's conduction edge less the channel's. By our own rule, the glass's valence edge passes over one filled level for every 20 anions, which in oxides usually puts it 0.2 to 0.7 eV under the highest, and with nitrogen can put it further. Its conduction edge passes over up to as many empty levels that are spread over fewer than ten atoms.", "run_times": ["r²SCAN and HSE06 on the channel's crystal in our DFT code (8 atoms): 40 s on 16 vCPUs (AMD EPYC).", "melt, quench and vibrations of the glass with PET-MAD, 6 runs (117 atoms): 2,438 to 2,602 s each on 4 vCPUs (AMD EPYC).", "r²SCAN relaxation of the glass in our DFT code, 6 runs (117 atoms): 114 to 294 s each on 16 vCPUs (AMD EPYC, Intel Xeon).", "levels of the glass in our DFT code, once with HSE06 and twice with dielectric-dependent PBE0, 6 runs (117 atoms): 205 to 374 s each on 16 vCPUs (AMD EPYC, Intel Xeon).", "melt and quench of the insulator on the channel with PET-MAD, 10 runs (239 atoms): 703 to 1,711 s each on 16 vCPUs (AMD EPYC, Intel Xeon).", "r²SCAN relaxation of the stack in our DFT code, 10 runs (239 atoms): 153 to 458 s each on 16 vCPUs (AMD EPYC, Intel Xeon)."]}